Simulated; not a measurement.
{"fragment": "SiH3SiH2SiH2", "formula": "Si3H7", "covered_by": "Mo*, 24 in the cell, or 17.7 a nm²", "face": "Mo₃Si(110)", "about": "Part of a network of reactions for the thermal atomic layer deposition of Mo3Si on itself. The slab was cut from the crystal at rev-vdW-DF2's lattice (a = 4.891 Å), and is 6.7 Å thick, with its lowest 44% of atoms held and Si outermost. In rev-vdW-DF2 it had the lowest surface energy of 15 endings of 5 low-index faces that aren't polar, each in its smallest cell, at chemical potentials midway between those of the film's equilibria with its two neighbouring solids. In rev-vdW-DF2's tests of this slab with Cl, CO and an adatom, a finer k-mesh than the energies' moved an energy of adsorption by up to 0.008 eV (0.5%), a wider cell (where the site was the same) by 0.005 eV (0.3%), and more held layers by 0.05 eV (3.1%), where the percentages are of those energies' mean size.", "method": "Plane-wave PAW DFT in our DFT code. rev-vdW-DF2 made the structures and vibrations, from starts that learned potentials proposed, and r²SCAN+rVV10, optB88-vdW and RPBE are single points on those structures. optB88-vdW is close kin to rev-vdW-DF2, so their agreement shows little. RPBE has no dispersion, so it binds large fragments too weakly, to the slab and to each other. A star marks what is adsorbed. Energies are electronic, with no zero-point energy unless they say so. PET-MAD ran with D3 dispersion. The slab is Mo48Si24, with its lowest 32 atoms held, in a cell of 1.35 nm² by 25 Å, with a dipole correction. Its k-mesh is 2×2 shifted for structures and 3×3 shifted for energies, which are extrapolated from a Gaussian smearing of 0.2 eV. Each energy had a search for lower electronic states. rev-vdW-DF2's also tested for a magnet, and the other methods have spin only where it found one. In a bond or a structure the slab's atoms are marked (s) and the layer's (l), and z is from the slab's highest atom under the layer alone. Atoms count as bonded within 1.22 times the sum of their covalent radii plus 0.1 Å, and hollows of different stacking aren't told apart. The layer serves as the surface. Its atoms stay near their places in the lowest arrangement found in which all touch the slab, and none of the slab's moves by over about 1.8 Å. Each energy is taken against that layer alone. Whatever the equation names is added to the whole layer. Whether such a layer would form, or last at a process's temperature, isn't tested here.", "the_layer_alone_in_rev-vdW-DF2": {"copies_by_their_bonds": {"Mo to 3 Mo and 3 Si": 8, "Mo to 2 Mo and 2 Si": 8, "Mo to 1 Si": 8}, "contacts_of_bonding_length_between_copies": {"Mo–Mo": 80}}, "known_errors": ["Against 9 binding energies of H, O and small molecules on Ru, Rh and Ir, derived from measurements, the mean absolute error was 0.33 eV (29% of the mean size) in rev-vdW-DF2, 0.49 (43%) in r²SCAN+rVV10, 0.33 (29%) in optB88-vdW and 0.29 (25%) in RPBE. In rev-vdW-DF2, all of them were too strong. RPBE's error is mostly that of NH₃ and two alkanes, which it binds too weakly or not at all. In rev-vdW-DF2, 7 differences between them of over 0.2 eV (0.61 on average) were 25% off, and 100% had the right sign. So rev-vdW-DF2 missed our pass mark (0.2 eV and 25%, with differences under 50% off and 85% right in sign). Trends between faces are barely tested. No measured case had a halogen, a precursor or a large ligand, or was on Mo or a compound.", "That check is of clean faces. Among spectators only two values were checked, water's binding among O on Ru and CO's barrier to burning among O on Rh (with 0.44 of a layer, against the measured 0.5), and the mean absolute error was 0.18 eV (20% of the mean size) in rev-vdW-DF2, 0.33 (37%) in r²SCAN+rVV10, 0.18 (21%) in optB88-vdW and 0.27 (30%) in RPBE. These are too few for a pass.", "A lower arrangement may exist. A fragment that is no step's reactant has seldom had such a start.", "Of 161 random states and tops on covered faces, a search twice as long from another seed found one lower by over 0.1 eV for 29 (18%), by 1.12 eV at most, and only a higher one for 25. It found one for 1 of the 2 that had none.", "In 14 random cases with no spin in the narrower cells, VASP's r²SCAN+rVV10 gave the saddles' heights over their two ends within 0.008 eV of this program's on average (1.0% of their mean size), and 0.04 eV at worst."], "search": "The learned potential PET-MAD relaxed 112 starts. Another learned potential relaxed the lowest again, with more starts. DFT relaxed 2 of the proposed structures.", "outcome": "No minimum was found in which it and the layer both stay whole. In rev-vdW-DF2 the lowest of the starts that broke gave SiHSiHSi* + 5 H*.", "run_times": ["a search for a fragment's layers with the learned potential PET-MAD (100 atoms): 3,486 s on 16 vCPUs (AMD EPYC).", "anneals by molecular dynamics, and relaxations with a learned potential, and not DFT (96 atoms): 92 s on one shared H100.", "relaxations with a learned potential, and not DFT, 2 runs (96 to 106 atoms): 1 to 55 s each on one shared H100.", "rev-vdW-DF2 relaxation of a slab in our DFT code, 6 runs (96 to 106 atoms): 214 to 605 s each on 16 vCPUs (AMD EPYC, Intel Xeon).", "rev-vdW-DF2 single point on a slab in our DFT code, with a search for lower electronic states, 3 runs (96 atoms): 31 to 712 s each on 16 vCPUs (AMD EPYC, Intel Xeon).", "a search for a fragment's poses with the learned potential PET-MAD (106 atoms): 1,185 s on 16 vCPUs (Intel Xeon).", "r²SCAN+rVV10 single point on a slab in our DFT code, with a search for lower electronic states (96 atoms): 244 s on 16 vCPUs (AMD EPYC).", "optB88-vdW single point on a slab in our DFT code, with a search for lower electronic states (96 atoms): 159 s on 16 vCPUs (Intel Xeon).", "RPBE single point on a slab in our DFT code, with a search for lower electronic states (96 atoms): 129 s on 16 vCPUs (Intel Xeon)."]}